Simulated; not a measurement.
{"formula": "Y3AsS6", "space_group": "Cmc2_1", "property": "orbital make-up of the electronic states", "method": {"name": "r²SCAN, with Löwdin's projections of the states", "program": "our DFT code", "known_error": "In our tests on 61 crystals, our DFT code and VASP agreed within 0.05 eV on a centre and 1 point on a share nine times in ten, but another choice of orbitals often changes a share by 10 to 60% of itself, and typically moves a centre by 0.1 eV, or by 0.3 for an early metal's d and 0.7 for a metal's p."}, "notes": ["Our DFT code projects the states on free atoms' orbitals, made orthogonal by Löwdin's method, and our own script averages over energy, so counts and shares are approximate.", "A shell's centre is the mean energy of the middle 80% of its filled states, over all its element's atoms, and its marks are the means around their 10% and 90% points. Its count includes its share of the bonds, so a formally empty shell has one too.", "Energies are from the valence-band top, and states are counted down to −17 eV. A shell may have gaps between its marks, so its centre is a mean and needn't be a level. Weight in a distant band can pull a mark far out, and the centre too.", "The shares of the highest filled and the lowest empty state are means over any states that are degenerate with them. Those within 0.3 eV can differ, since a flatter band nearby can outweigh that state.", "The rest of the states lies in shells that aren't named, such as most elements' outer s, or in no orbital, as between the atoms. Most metals' empty p shells aren't projected on, so their neighbours' counts and shares take in part of that weight.", "The d shell of Y is wide enough to take in part of the neighbours' states, so its weight in the filled states can be too high.", "The remaining notes are on the crystal's structure and ground state.", "The gap in r²SCAN is typically 20 to 30% too narrow, by our tests."], "structure": {"cell": {"a": 10.547, "b": 13.107, "c": 6.911}, "sites": [["Y", "4a", 0, 0.0994, 0], ["Y", "8b", 0.1865, 0.3973, 0.0733], ["As", "4a", 0, 0.3207, 0.638], ["S", "4a", 0, 0.276, 0.2107], ["S", "4a", 0, 0.4753, 0.8196], ["S", "8b", 0.1628, 0.2396, 0.7875], ["S", "8b", 0.1643, 0.0242, 0.2846]], "relaxed_in": "r²SCAN", "starting_structure": "a calculated one from the Alexandria database"}, "values": {"filled_shells": {"Y 4d": {"electrons_per_atom": 1.7, "centre_eV": null, "lower_mark_eV": null, "upper_mark_eV": -1.0}, "As 4s": {"electrons_per_atom": 1.8, "centre_eV": -10.41, "lower_mark_eV": -14.8, "upper_mark_eV": -1.6}, "As 4p": {"electrons_per_atom": 2.6, "centre_eV": null, "lower_mark_eV": null, "upper_mark_eV": -1.8}, "S 3p": {"electrons_per_atom": 4.7, "centre_eV": -2.36, "lower_mark_eV": -4.5, "upper_mark_eV": -0.7}}, "shares_within_0.3_eV_of_the_valence_band_top_percent": {"S 3p": 76, "As 4s": 8, "Y 4d": 8, "As 4p": 4, "the rest": 3}, "shares_within_0.3_eV_of_the_conduction_band_bottom_percent": {"Y 4d": 37, "As 4p": 30, "S 3p": 20, "As 4s": 1, "the rest": 12}, "shares_of_the_highest_filled_state_percent": {"S 3p": 79, "As 4s": 8, "As 4p": 6, "Y 4d": 5, "the rest": 3}, "shares_of_the_lowest_empty_state_percent": {"Y 4d": 43, "As 4p": 28, "S 3p": 17, "As 4s": 2, "the rest": 10}}, "ground_state": {"method": "r²SCAN", "program": "our DFT code", "energy_above_hull_meV_per_atom": 62, "magnetic_order": "none"}, "notes_on_the_results": {"notes": ["Part of Y 4d lies far down, among the s bands, which pull its lower mark down to −11.8 eV, and can pull its centre too, which comes out at −3.56 eV, so neither is given as a value.", "Part of As 4p lies far down, among the s bands, which pull its lower mark down to −12.5 eV, and can pull its centre too, which comes out at −4.98 eV, so neither is given as a value."]}, "run_times": {"this_property": ["Our DFT code, r²SCAN single point with density of states (20 atoms, 36 k-points, 392-point k-mesh for the density of states): 72 s on 16 vCPUs (AMD EPYC)."]}}